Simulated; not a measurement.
{"material": "amorphous SiO₂/largely crystalline HfO₂ with an oxide layer of 75% Lu and 25% Ca", "family": "dipole layers between amorphous silica and largely crystalline hafnia", "design": {"dopant": "Ca", "codopant": "Lu", "share": 75}, "added_cations_1e14_per_cm2": {"Ca": 1.81, "Lu": 5.44}, "method": "Learned potentials made this structure. NEP89 quenched the two films, and PET-MAD relaxed them, and then, with every mass set to 25 u, melted the middle of the stack at 5000 K, held it at 3200 K for 4.5 ps, cooled it to 1400 K in 9 ps and then to 100 K, and relaxed it. r²SCAN at 500 eV (PAW, Γ point, dipole correction) then relaxed it for up to 12 steps, towards 0.12 eV/Å. Atoms tagged 0 stayed where the potentials put them, and those tagged 2 moved as one body. The undoped stacks' and crystalline oxides' values were calculated beforehand in the DFT code, with the same PAW files. A threshold shift is the vacuum step of a blank, which is the same stack with a layer of HfO₂, less this stack's.", "check_against_measurements": "This method missed its check: for six elements, differences between mean shifts were 0.32 V off, where 0.25 was allowed and predicting no change gives 0.44. That supports a large change's direction, and not its size. The other quantities are unchecked. No measured shift was compared for Ca. No measured shift was compared for Lu.", "limits": "There is no silicon channel, gate metal or fixed charge, and the layer was put at the interface by hand. The potentials have no explicit long-range electrostatics. PET-MAD's energies favour large dipoles more than r²SCAN's do, so it probably exaggerates differences between layers. The slab's free faces can set its gap. The melt's height is fixed by an assumed volume for each oxide, which the added thickness mostly repeats.", "note": "This is one small glass. Its step scatters from glass to glass by 0.6 to 1.2 V, depending on the layer, so only the mean of many is a prediction. A state's shares are as the DFT code divides it among the atoms, and another division would give other shares.", "zero_of_the_shifts": "The blank only adds HfO₂ to HfO₂, which should shift nothing, yet its vacuum step lies 0.26 ± 0.05 V from that of the stack with no layer, for an unknown cause. So the zero of these shifts is unsure by about that much, and those from the blank were mostly more negative than the measured ones.", "threshold_shift_of_all_cells_V": {"mean": -0.442, "standard_error": 0.078, "cells": 128, "mean_from_the_stack_with_no_layer": -0.178}, "r2SCAN": {"vacuum_step_hafnia_less_silica_eV": -0.949, "slab_gap_eV": 4.498, "highest_filled_state_shares": {"Si": 0.0, "O": 0.94, "Hf": 0.04, "Ca": 0.0, "Lu": 0.01}, "lowest_empty_state_shares": {"Si": 0.01, "O": 0.46, "Hf": 0.51, "Ca": 0.0, "Lu": 0.01}, "threshold_shift_V": -0.677, "largest_force_left_eV_per_angstrom": 0.763, "dopants": {"Ca": {"effective_coordination_number": 4.73, "oxygen_bond_angstrom": 2.372, "share_of_its_oxygens_on_Si": 0.91, "share_of_its_oxygens_on_Hf": 0.27}, "Lu": {"effective_coordination_number": 5.25, "oxygen_bond_angstrom": 2.186, "share_of_its_oxygens_on_Si": 0.48, "share_of_its_oxygens_on_Hf": 0.7}}, "Si_O_Si_bridges": 39, "oxygens_on_one_Si": 18, "O_O_bonds": 0}, "structure_from_the_learned_potentials": {"cell_angstrom": [10.5, 10.5, 29.0], "elements": "Si Si O O Si O O Si O Si Si Si O O O O Si Si O O O O Si O O O O O Si O Si O O O O O Si O Si O Si O O O O O O O O O Si O Si Si Si Si O Si O O O O O Si Si O O O O O O Si O O O O O O Hf O O O O O Hf O O Hf O Hf O O Hf O O O Hf Hf O Hf Hf O O Hf O O O O Hf Hf O Hf Hf Hf O O O O Hf O O O O O O O Hf O Hf Hf O O Hf O O O O Hf Hf Hf O Hf O O Ca Lu O O O Lu O O O Ca O O Lu O Lu O Lu Lu O", "tags": "1001111011100101110100101010010110101001110001111110100011100001001110101122122121122222211111211212222112122221212111122211111121222121212111221111111111111111111", "positions_angstrom": [[8.081, 4.764, 14.208], [10.06, 7.42, 6.31], [2.42, 7.739, 7.448], [3.874, 7.738, 9.598], [0.821, 8.194, 15.541], [0.721, 3.428, 9.49], [5.771, 6.295, 11.099], [6.4, 3.985, 6.856], [2.302, 1.017, 10.446], [2.566, 0.692, 12.006], [5.153, 0.903, 15.328], [7.18, 6.887, 6.003], [9.618, 8.591, 7.361], [5.714, 2.101, 16.32], [2.889, 2.609, 8.372], [0.618, 9.599, 9.989], [7.78, 3.609, 9.529], [7.224, 0.669, 9.656], [6.654, 5.325, 5.913], [7.474, 5.251, 12.762], [2.307, 5.9, 5.652], [6.117, 7.909, 5.273], [6.168, 4.841, 11.79], [0.992, 3.598, 6.846], [4.175, 4.822, 9.844], [8.722, 7.001, 5.444], [9.035, 3.444, 14.106], [6.251, 1.048, 8.42], [8.091, 9.01, 7.726], [6.602, 3.797, 10.618], [3.432, 8.661, 8.298], [1.415, 10.111, 12.438], [4.049, 0.02, 12.099], [0.709, 1.144, 8.293], [8.189, 2.001, 9.588], [4.889, 4.062, 7.425], [10.32, 3.666, 10.795], [2.571, 5.163, 8.127], [4.986, 8.916, 5.898], [3.226, 6.475, 11.71], [1.576, 0.181, 9.268], [9.233, 9.964, 12.015], [0.806, 8.001, 5.406], [0.138, 6.085, 7.07], [6.625, 2.439, 6.275], [0.197, 4.207, 16.645], [10.268, 3.627, 19.485], [0.019, 7.81, 11.838], [0.508, 4.693, 11.843], [9.017, 4.41, 10.169], [4.206, 6.374, 10.479], [2.778, 10.134, 8.291], [0.178, 9.402, 11.581], [1.266, 2.675, 8.181], [3.678, 4.028, 8.492], [6.469, 0.862, 6.795], [5.128, 4.123, 12.738], [8.572, 6.888, 16.022], [3.575, 1.252, 15.238], [7.447, 4.266, 8.055], [7.717, 10.283, 6.739], [4.834, 8.659, 7.504], [3.55, 8.438, 5.211], [5.63, 10.494, 12.416], [1.484, 5.181, 6.901], [7.299, 7.582, 7.489], [2.5, 2.097, 12.813], [7.858, 9.678, 9.249], [5.776, 1.046, 13.762], [5.354, 0.035, 5.87], [6.526, 0.692, 11.151], [2.321, 7.546, 5.833], [2.529, 0.8, 20.214], [7.735, 2.81, 17.758], [3.67, 4.308, 23.738], [6.115, 7.802, 23.786], [4.301, 4.472, 15.871], [6.435, 6.051, 21.974], [7.552, 0.803, 22.253], [4.107, 7.404, 15.742], [3.714, 6.047, 21.777], [1.55, 7.326, 14.418], [10.338, 7.992, 20.202], [8.969, 9.55, 21.777], [7.552, 4.302, 22.259], [8.923, 7.803, 23.734], [3.669, 0.803, 23.729], [2.303, 7.8, 22.255], [6.11, 0.798, 23.778], [2.805, 5.997, 15.789], [1.412, 7.358, 16.789], [10.352, 9.344, 18.19], [8.881, 9.314, 19.66], [2.425, 2.563, 18.013], [8.916, 0.805, 23.73], [2.966, 7.708, 19.93], [3.801, 9.722, 19.584], [10.217, 6.05, 23.362], [7.693, 4.351, 20.153], [2.303, 4.302, 22.26], [4.968, 9.548, 23.357], [6.434, 2.553, 21.971], [1.189, 9.551, 21.975], [9.433, 2.708, 16.165], [5.514, 6.154, 17.913], [6.114, 4.298, 23.789], [9.652, 8.136, 15.684], [8.962, 2.556, 21.777], [4.966, 6.049, 23.365], [2.3, 0.802, 22.258], [3.713, 2.558, 21.779], [1.214, 4.269, 18.32], [7.555, 7.8, 22.259], [3.586, 2.452, 19.654], [1.184, 6.05, 21.968], [7.917, 0.759, 19.975], [5.359, 8.998, 18.578], [7.724, 7.797, 20.1], [8.596, 2.714, 19.619], [8.921, 4.308, 23.735], [3.716, 9.548, 21.773], [1.183, 2.551, 21.968], [4.964, 3.882, 18.926], [2.654, 4.326, 20.1], [2.539, 9.66, 18.079], [4.923, 1.001, 19.284], [9.41, 10.146, 16.524], [0.884, 9.791, 15.615], [10.216, 9.55, 23.364], [4.062, 5.742, 19.401], [0.865, 7.798, 23.785], [0.859, 0.802, 23.787], [4.965, 2.551, 23.364], [8.651, 6.297, 17.48], [0.864, 4.298, 23.785], [8.49, 0.967, 15.356], [3.672, 7.801, 23.727], [5.6, 8.014, 16.839], [10.214, 2.551, 23.362], [5.886, 4.15, 17.045], [5.561, 10.066, 16.123], [1.236, 7.973, 18.765], [6.439, 9.549, 21.965], [8.962, 6.053, 21.777], [8.018, 7.932, 12.132], [3.867, 3.293, 14.087], [0.615, 6.062, 18.916], [0.614, 2.022, 15.199], [10.081, 2.381, 11.759], [1.904, 0.931, 16.66], [7.15, 7.566, 15.71], [7.911, 9.64, 17.747], [6.346, 9.141, 12.74], [8.438, 1.268, 12.994], [10.122, 1.318, 17.469], [9.01, 6.007, 14.69], [9.079, 6.089, 19.601], [7.115, 4.455, 15.459], [6.48, 0.68, 17.933], [2.234, 4.722, 14.176], [0.739, 3.182, 13.466], [1.43, 6.414, 12.528], [2.883, 5.565, 17.823]]}, "structure_after_r2SCAN": {"cell_angstrom": [10.5, 10.5, 29.0], "elements": "Si Si O O Si O O Si O Si Si Si O O O O Si Si O O O O Si O O O O O Si O Si O O O O O Si O Si O Si O O O O O O O O O Si O Si Si Si Si O Si O O O O O Si Si O O O O O O Si O O O O O O Hf O O O O O Hf O O Hf O Hf O O Hf O O O Hf Hf O Hf Hf O O Hf O O O O Hf Hf O Hf Hf Hf O O O O Hf O O O O O O O Hf O Hf Hf O O Hf O O O O Hf Hf Hf O Hf O O Ca Lu O O O Lu O O O Ca O O Lu O Lu O Lu Lu O", "tags": "1001111011100101110100101010010110101001110001111110100011100001001110101122122121122222211111211212222112122221212111122211111121222121212111221111111111111111111", "positions_angstrom": [[8.344, 4.982, 14.006], [10.06, 7.42, 6.31], [2.42, 7.739, 7.448], [3.848, 7.732, 9.594], [1.171, 8.464, 15.176], [0.771, 3.448, 9.492], [5.76, 6.326, 11.02], [6.4, 3.985, 6.856], [2.302, 1.066, 10.42], [2.589, 0.75, 11.977], [5.411, 1.064, 15.108], [7.18, 6.887, 6.003], [9.618, 8.591, 7.361], [5.935, 2.391, 15.916], [2.889, 2.609, 8.372], [0.604, 9.638, 10.019], [7.831, 3.617, 9.516], [7.271, 0.671, 9.608], [6.654, 5.325, 5.913], [7.562, 5.438, 12.662], [2.307, 5.9, 5.652], [6.117, 7.909, 5.273], [6.247, 4.938, 11.732], [0.992, 3.598, 6.846], [4.189, 4.799, 9.835], [8.722, 7.001, 5.444], [9.146, 3.574, 13.91], [6.251, 1.048, 8.42], [8.091, 9.01, 7.726], [6.676, 3.828, 10.624], [3.432, 8.661, 8.298], [1.427, 10.197, 12.431], [4.062, 0.074, 12.024], [0.709, 1.144, 8.293], [8.228, 2.008, 9.551], [4.889, 4.062, 7.425], [10.384, 3.642, 10.81], [2.571, 5.163, 8.127], [4.986, 8.916, 5.898], [3.21, 6.398, 11.671], [1.579, 0.191, 9.274], [9.242, 10.04, 12.089], [0.806, 8.001, 5.406], [0.138, 6.085, 7.07], [6.625, 2.439, 6.275], [0.064, 4.348, 16.546], [10.863, 3.544, 19.26], [0.035, 7.888, 11.926], [0.544, 4.647, 11.883], [9.08, 4.381, 10.168], [4.199, 6.361, 10.447], [2.778, 10.134, 8.291], [0.174, 9.471, 11.617], [1.266, 2.675, 8.181], [3.678, 4.028, 8.492], [6.469, 0.862, 6.795], [5.275, 4.202, 12.731], [8.934, 7.229, 15.58], [3.809, 1.332, 15.069], [7.447, 4.266, 8.055], [7.717, 10.283, 6.739], [4.834, 8.659, 7.504], [3.55, 8.438, 5.211], [5.648, 10.488, 12.284], [1.484, 5.181, 6.901], [7.299, 7.582, 7.489], [2.566, 2.146, 12.809], [7.907, 9.696, 9.223], [5.942, 1.094, 13.538], [5.354, 0.035, 5.87], [6.558, 0.705, 11.07], [2.321, 7.546, 5.833], [2.852, 1.009, 19.818], [7.735, 3.164, 17.575], [4.024, 4.513, 23.357], [6.469, 8.007, 23.405], [4.632, 4.823, 15.57], [6.789, 6.255, 21.593], [7.906, 1.007, 21.873], [4.569, 7.733, 15.63], [4.068, 6.252, 21.396], [2.073, 7.673, 14.12], [10.6, 8.237, 19.772], [9.323, 9.755, 21.396], [7.906, 4.506, 21.879], [9.277, 8.008, 23.354], [4.023, 1.008, 23.348], [2.657, 8.004, 21.874], [6.464, 1.003, 23.398], [3.231, 6.359, 15.529], [1.603, 7.547, 16.437], [10.754, 9.759, 17.844], [9.179, 9.565, 19.253], [2.732, 2.841, 17.595], [9.27, 1.009, 23.349], [3.189, 7.927, 19.618], [4.169, 9.923, 19.227], [10.571, 6.255, 22.982], [8.19, 4.542, 19.764], [2.657, 4.506, 21.879], [5.322, 9.753, 22.976], [6.788, 2.757, 21.59], [1.543, 9.756, 21.595], [9.193, 3.014, 16.032], [5.896, 6.366, 17.659], [6.468, 4.502, 23.408], [9.987, 8.463, 15.182], [9.316, 2.76, 21.396], [5.32, 6.254, 22.984], [2.654, 1.007, 21.877], [4.067, 2.763, 21.398], [1.433, 4.484, 17.962], [7.909, 8.005, 21.878], [3.873, 2.672, 19.265], [1.538, 6.255, 21.587], [8.175, 0.949, 19.658], [5.708, 9.064, 18.386], [8.02, 8.05, 19.731], [9.08, 2.824, 19.273], [9.275, 4.513, 23.354], [4.07, 9.753, 21.392], [1.537, 2.756, 21.587], [5.231, 4.147, 18.675], [2.944, 4.556, 19.734], [2.91, 9.794, 17.717], [5.181, 1.215, 18.722], [9.795, 10.547, 16.189], [1.254, 10.041, 15.339], [10.57, 9.754, 22.984], [4.323, 6.0, 19.115], [1.219, 8.003, 23.404], [1.213, 1.007, 23.406], [5.319, 2.756, 22.983], [8.92, 6.827, 17.098], [1.218, 4.503, 23.404], [8.436, 1.185, 15.213], [4.026, 8.006, 23.347], [6.166, 8.26, 16.624], [10.568, 2.756, 22.981], [6.13, 4.444, 16.862], [5.872, 10.288, 15.961], [1.516, 8.182, 18.403], [6.793, 9.754, 21.585], [9.316, 6.257, 21.396], [8.107, 8.035, 12.581], [3.987, 3.424, 14.05], [0.831, 6.251, 18.576], [0.499, 1.953, 15.338], [10.179, 2.339, 11.745], [2.306, 1.021, 16.507], [7.502, 7.79, 15.112], [8.221, 9.718, 17.293], [6.242, 9.086, 12.601], [8.373, 1.418, 12.829], [9.628, 1.645, 17.567], [9.392, 6.211, 14.325], [9.295, 6.358, 19.215], [7.583, 4.721, 15.41], [6.95, 0.999, 17.552], [2.288, 4.808, 14.209], [0.825, 3.147, 13.536], [1.418, 6.412, 12.513], [3.159, 5.864, 17.512]]}, "run_times": ["melt and quench of 2 cells with the learned potential PET-MAD, 64 runs (163 atoms): 2,431 to 6,362 s each on 4 vCPUs (AMD EPYC, Intel Xeon).", "r²SCAN relaxation, 128 runs (163 atoms): 152 to 1,458 s each on 16 vCPUs (AMD EPYC, Intel Xeon).", "HSE06 single point, 4 runs (163 atoms): 861 to 1,273 s each on 16 vCPUs (AMD EPYC, Intel Xeon)."]}